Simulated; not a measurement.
{"material": "amorphous La₈₉Al₁₁ oxide", "nominal_atomic_percent": {"Al": 4.4, "La": 35.6, "O": 60.0}, "how_its_cells_were_made": "The learned potential PET-MAD-S 1.6 cooled 6 melts of about 100 atoms (starting temperature 3600 to 4100 K) at 80 to 270 K/ps, with its pressure corrected to DFT's, to 45% of their starting temperature, and then to 300 K in a few ps. VASP, in r²SCAN+rVV10 without spin, then relaxed each glass's atoms and volume at 0 K. Springs kept the hot anions from pairing. So fast a quench leaves more disorder than a real glass has, and the composition may really crystallise or unmix.", "cell": "Number 4 of 6. One cell's values scatter about the glass's.", "atoms_in_the_cell": {"Al": 5, "La": 35, "O": 60}, "structure": {"method": "A learned potential's quench, last relaxed in r²SCAN+rVV10 by our DFT code.", "cubic_cell_side_angstrom": 11.831, "positions_angstrom": {"Al": [[3.1, 9.54, 10.96], [11.64, 2.84, 2.48], [6.21, 4.3, 3.38], [5.39, 7.67, 11.54], [5.47, 1.62, 0.44]], "La": [[6.44, 9.88, 4.39], [8.12, 3.13, 0.33], [7.38, 0.5, 6.65], [11.24, 4.53, 11.33], [9.58, 9.49, 7.95], [4.56, 1.6, 3.3], [7.38, 6.96, 6.45], [7.13, 10.46, 0.25], [2.93, 4.83, 1.09], [9.05, 3.87, 4.45], [0.85, 7.4, 10.06], [1.41, 3.21, 8.62], [9.99, 9.47, 4.09], [8.88, 0.67, 2.64], [9.97, 0.65, 10.14], [0.16, 6.68, 2.73], [8.51, 7.29, 10.48], [5.13, 9.38, 8.18], [3.41, 0.09, 6.14], [10.94, 9.63, 0.34], [8.42, 3.82, 8.25], [5.64, 4.92, 10.06], [4.26, 6.56, 4.29], [2.97, 9.14, 2.23], [8.14, 6.85, 2.49], [10.87, 1.26, 6.42], [5.11, 3.54, 6.49], [0.78, 11.68, 3.59], [1.3, 11.13, 8.77], [11.13, 6.04, 6.95], [1.26, 8.72, 5.97], [1.82, 1.03, 0.09], [1.64, 4.06, 4.88], [4.75, 1.29, 9.39], [3.59, 6.44, 7.97]], "O": [[0.99, 1.6, 2.11], [4.58, 6.13, 11.79], [3.04, 11.21, 10.38], [6.35, 5.18, 7.73], [5.93, 7.58, 9.82], [6.49, 3.01, 4.55], [0.0, 1.28, 8.55], [5.56, 0.16, 4.98], [3.04, 11.4, 3.26], [3.3, 2.32, 5.18], [10.81, 8.52, 6.15], [0.05, 11.58, 11.05], [8.64, 0.55, 0.29], [3.84, 1.97, 0.96], [0.78, 6.31, 4.98], [10.71, 11.07, 2.33], [0.18, 3.64, 6.58], [1.25, 3.05, 11.01], [9.31, 11.82, 7.95], [6.97, 7.88, 0.52], [0.9, 9.16, 3.6], [0.84, 4.28, 2.62], [10.64, 7.23, 11.31], [10.08, 8.22, 2.14], [11.73, 5.17, 9.18], [2.82, 1.28, 8.09], [5.3, 11.62, 7.79], [8.07, 8.17, 4.41], [4.48, 4.31, 3.01], [10.98, 2.24, 4.03], [3.44, 5.14, 6.04], [6.49, 5.78, 4.34], [7.55, 4.44, 2.27], [9.97, 5.67, 3.4], [1.45, 7.01, 7.67], [4.8, 8.65, 3.48], [4.51, 9.15, 0.14], [3.77, 4.1, 8.79], [6.52, 1.65, 1.83], [8.89, 2.42, 6.43], [5.92, 2.88, 11.13], [5.64, 0.18, 11.28], [2.68, 6.77, 2.57], [9.57, 2.91, 10.16], [10.27, 3.03, 1.41], [1.64, 9.23, 0.14], [9.06, 7.2, 8.22], [3.09, 8.39, 9.65], [1.18, 5.89, 0.15], [11.71, 9.33, 8.99], [3.0, 9.88, 7.13], [7.92, 5.02, 10.66], [6.5, 2.35, 8.07], [7.22, 9.55, 6.94], [8.98, 9.77, 10.61], [9.03, 11.55, 4.89], [7.65, 10.52, 2.49], [4.95, 7.63, 6.49], [9.02, 5.17, 6.31], [0.8, 11.37, 5.96]]}}, "density": {"method": "The volume that VASP's r²SCAN+rVV10 gave after the learned potential's quench.", "known_error": "It was 4% from the measured density (root mean square) in 45 oxide glasses and dense films.", "g_per_cm3": 5.97}, "thermal_conductivity": {"method": "Calculated by the harmonic theory of Allen and Feldman, in r²SCAN+rVV10 without spin, by our plane-wave PAW DFT code. That relaxed the cell's atoms again at its volume, to 0.003 eV/Å, and found its force constants by perturbation theory, at 500 eV and Γ. They were interpolated to 4×4×4 wavevectors, with the long-ranged forces of the Born charges. A mode's diffusivity sums its couplings to the others by the heat flux, and we gave that sum's delta function a Gaussian's standard deviation of 0.81 meV, which is four spacings of the lower half of the modes. The modes have Bose–Einstein statistics, and the structure is frozen at every temperature. Anharmonicity, the long free paths of sound waves, any electrons' heat and a film's interfaces are left out.", "known_error": "It usually reads low, and it failed its check on films. For about 55 bulk oxide glasses at room temperature, it gave a median 0.8 of the measured value, and 0.65 to 1.1 for eight in ten. About a quarter of those were measured as diffusivities, which we multiplied by our own heat capacities. For 19 oxide and nitride films the median was 0.8 too, but that range was 0.5 to 1.6, and it predicted the changes between one laboratory's films no better than assuming none. In–Zn and In–Ga–Zn oxides read 0.45 to 0.75, and no oxide of Hf or Zr could be checked. Other temperatures are nearly unchecked, and the cold values can be much lower still, as Si₃N₄'s was at 100 K.", "cautions": ["Some of these results are doubtful; see the notes after them."], "at_300_k_w_per_m_k": 0.723, "along_x_y_and_z_at_300_k_w_per_m_k": [0.721, 0.753, 0.696], "by_temperature_w_per_m_k": {"100 K": 0.452, "150 K": 0.572, "200 K": 0.646, "250 K": 0.692, "300 K": 0.723, "400 K": 0.759, "500 K": 0.778, "600 K": 0.79}, "notes_on_the_results": {"cautions": ["In this cell, some interpolated modes away from Γ are imaginary, and are left out."]}}, "dielectric_response": {"method": "Perturbation theory in r²SCAN+rVV10 by our DFT code, on a shifted 2×2×2 mesh, with the ions' part from the harmonic modes at Γ. One soft mode can dominate that part in a cell.", "known_error": "These weren't themselves checked against measurements. In 356 oxide cells both constants were a median 2% above those of a method in VASP, whose static constant erred by about 25% against measured oxides. That one was 1.6 to 1.8 times too high for five of nine films with much La or Zr, and only 0.4 to 0.6 of the four highest measured constants, those of Nb₂O₅, SrTa₂O₆, LaLuO₃ and a bismuth borate.", "electronic_dielectric_constant": 4.17, "static_dielectric_constant": 29.6, "mean_born_charges_e": {"Al": 2.58, "La": 4.05, "O": -2.58}}, "notes_on_the_results": {"remarks": ["1 of the 6 melts showed Bragg peaks at first, and ended amorphous only when cooled again, faster."]}, "run_times": ["r²SCAN+rVV10 relaxation, perturbation theory with a field and Allen–Feldman sums in our DFT code (100 atoms): 600 s on 16 vCPUs (AMD EPYC)."]}